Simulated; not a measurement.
{"formula": "YRh2Si4", "space_group": "Pnma", "property": "Bader charges", "method": {"name": "r²SCAN, with Bader's analysis of the density", "program": "our DFT code", "known_error": "In our tests on over 100 crystals, our DFT code's and VASP's mean charges of an element differed by 0.01 e in the median, and by about 0.3 e at most, in perchlorates, where our DFT code's match a calculation with all the electrons."}, "notes": ["Sites are numbered by element in the order of the structure's list, and are given only where an element's atoms differ by 0.05 e or more.", "A Bader charge is not an oxidation state: in a salt it's usually smaller, and in an alloy it also counts how the atoms share the space.", "Our own script averages the atoms' charges, and gives any maximum of the density on a bond between two like atoms of a non-metal or metalloid to those atoms.", "Electrons between the atoms, as in an electride, count as an atom's unless the density has a maximum there."], "structure": {"cell": {"a": 16.489, "b": 4.113, "c": 6.402}, "sites": [["Y", "4c", 0.1412, 0.25, 0.0029], ["Rh", "4c", 0.2119, 0.25, 0.4822], ["Rh", "4c", 0.4673, 0.25, 0.2474], ["Si", "4c", 0.0646, 0.25, 0.5387], ["Si", "4c", 0.3052, 0.25, 0.7803], ["Si", "4c", 0.3189, 0.25, 0.1842], ["Si", "4c", 0.4681, 0.25, 0.635]], "relaxed_in": "r²SCAN", "starting_structure": "a calculated one from the Alexandria database"}, "values": {"mean_charges_e": {"Y": 1.64, "Rh": -1.39, "Si": 0.29}, "charges_of_unlike_sites_e": {"Si1": 0.66, "Si2": 0.1, "Si3": 0.28, "Si4": 0.1}, "mean_basin_volumes_Å3": {"Y": 13.8, "Rh": 19.1, "Si": 14.1}}, "ground_state": {"method": "r²SCAN", "program": "our DFT code", "energy_above_hull_meV_per_atom": 82, "magnetic_order": "none"}, "run_times": {"this_property": ["Our DFT code, r²SCAN single point with Bader charges (28 atoms, 192 k-points): 54 s on 16 vCPUs (Intel Xeon)."]}}